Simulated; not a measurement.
{"formula": "KLaS4", "space_group": "P4/nbm", "property": "effective masses", "method": {"name": "r²SCAN+rVV10 without spin–orbit coupling or phonons, as the bare bands' conductivity masses, averaged over each edge's carriers at 300 K", "program": "The DFT code and BoltzTraP2 26.3.1", "known_error": "In our tests against HSE06 with spin–orbit coupling, r²SCAN's mean masses were 8% off for the electrons of 12 semiconductors and 13% off for the holes of nine, which were mostly too light."}, "notes": ["A carrier's mass is the harmonic mean over directions.", "The distance to the next band is the least at one k-point, among the states within 0.1 eV of the edge.", "Coordinates of k are in the reciprocal axes of the conventional cell.", "The remaining notes are on the crystal's structure and ground state.", "The gap in r²SCAN+rVV10 is typically 20 to 30% too narrow, by our tests."], "structure": {"origin_choice": 2, "cell": {"a": 6.11, "c": 7.974}, "sites": [["K", "2a", 0.25, 0.25, 0], ["La", "2b", 0.25, 0.25, 0.5], ["S", "8m", 0.1284, 0.8716, 0.2817]], "relaxed_in": "r²SCAN+rVV10", "starting_structure": "a calculated one, made by putting other elements into a structure from the Materials Project or the Crystallography Open Database and relaxing it with the learned potential PET-OMat"}, "values": {"electron_mass_mₑ": 0.69, "electron_masses_by_direction_mₑ": {"in the ab plane": 0.48, "along c": 6.9}, "electron_density_of_states_mass_mₑ": 3.2, "effective_density_of_conduction_states_at_300_K_per_cm3": 1.4e+20, "conduction_bottom_at": "near k = (0.27, 0.27, 0)", "distance_to_the_next_conduction_band_eV": 0.23, "hole_mass_mₑ": 0.67, "hole_masses_by_direction_mₑ": {"in the ab plane": 0.45, "along c": 32}, "hole_density_of_states_mass_mₑ": 1.3, "effective_density_of_valence_states_at_300_K_per_cm3": 3.8e+19, "valence_top_at": "Γ", "distance_to_the_next_valence_band_eV": 0.37}, "ground_state": {"method": "r²SCAN+rVV10", "program": "dft", "energy_above_hull_meV_per_atom": 18, "magnetic_order": "none"}, "run_times": {"this_property": ["r²SCAN+rVV10 single point with band energies, 2 runs (12 atoms, 36 k-points): 4 s (bands at 1 k-point) and 7 s (bands at 30 k-points) on 4 vCPUs (AMD EPYC).", "r²SCAN+rVV10 single point with band energies, 5 runs (12 atoms, 36 k-points): from 10 s (bands at 170 k-points) to 22 s (bands at 320 k-points) on 16 vCPUs (Intel Xeon), summing to 74 s.", "BoltzTraP2, band interpolation and Boltzmann transport (12 atoms, 6 bands, 682 irreducible k-points): 15 s on 4 vCPUs (AMD EPYC).", "Together these used 21 vCPU-minutes."]}}